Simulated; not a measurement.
{"formula": "TiTeSe", "space_group": "P2/m", "property": "band gap", "method": {"name": "HSE06, without phonons or spin–orbit coupling, but for the values that name the coupling", "program": "dft", "known_error": "In our tests HSE06 closed several narrow gaps, of up to 0.3 eV, and an optical one of 0.75 eV. A zero can also be false where the real crystal has a lower symmetry."}, "notes": ["The calculation keeps the crystal's symmetry, so it could miss a gap that needs orbitals or charges to order, or atoms to pair."], "structure": {"cell": {"a": 6.34, "b": 3.62, "c": 6.501, "beta": 92.4}, "sites": [["Ti", "1a", 0, 0, 0], ["Ti", "1e", 0.5, 0.5, 0], ["Te", "2m", 0.3206, 0, 0.7246], ["Se", "2n", 0.1777, 0.5, 0.2244]], "relaxed_in": "r²SCAN+rVV10", "starting_structure": "a calculated one from the Open Quantum Materials Database"}, "values": {"band_gap_eV": 0.0, "band_gap_with_spin_orbit_eV": 0.0}, "ground_state": {"method": "r²SCAN+rVV10", "program": "dft", "energy_above_hull_meV_per_atom": 15, "band_gap_eV": 0.0, "band_gap_with_spin_orbit_eV": 0.0, "magnetic_order": "none"}, "notes_on_the_results": {"notes": ["The valence and conduction bands overlap, by at least 0.60 eV.", "When HSE06 is made self-consistent with spin–orbit coupling, any gap is still under 0.05 eV.", "The remaining notes are on the crystal's structure and ground state.", "The crystal lies 15 meV per atom above another structure of this formula, one from the Materials Project in space group P3m1."]}, "run_times": {"this_property": ["HSE06 single point with band energies (6 atoms, 96 k-points, bands at 13 k-points): 41 s on 16 vCPUs (Intel Xeon).", "HSE06 single point (6 atoms, 96 k-points): 11 s on 16 vCPUs (AMD EPYC).", "HSE06+SOC single point with band energies (6 atoms, 96 k-points, bands at 2 k-points): 96 s on 16 vCPUs (AMD EPYC).", "Together these used 39 vCPU-minutes."]}}